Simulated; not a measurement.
{"film": "amorphous In–Ga–Zn oxide (In:Ga:Zn = 2:2:1)", "defect": "one added Cl", "series": "Added Cl atoms in amorphous In–Ga–Zn oxide (In:Ga:Zn = 2:2:1), from site to site", "method": "Plane-wave PAW DFT in our DFT code, at the one k-point (¼, ¼, ¼) and at the film's own fixed lattice. r²SCAN found the structures, with the middle of a smooth cutoff at 330 eV in the searches and then at 540 eV. HSE06, DD-PBE0 and HISS are single points at those structures, at 510 eV. DD-PBE0 has 1/ε∞ = 0.278 of exact exchange, by the film's calculated ε∞, and HISS is a double range-separated hybrid. An even number of electrons was relaxed without spin, and then tested for a lower magnetic state in r²SCAN, but not in the hybrids. \"HSE06, relaxed\" is no single point, but has each structure converged again in HSE06. At each charge DFT relaxed starting structures about the site. Where a first round of those gave a form of the wanted sort, with an even number of electrons, a learned potential proposed more. The lowest form of that sort was taken, which needn't be the lowest in the cell. Where hops were searched, it then settled, step by step, into any lower minimum that it reaches with its charge kept, either over less than 0.2 eV or, if that minimum is no hop away, by a way no higher than its lowest hop. The film wasn't annealed about it. Only the ion Cl⁻ was searched, between the film's atoms or in the place of an O that it pushes out. The first starts lay within about 3.5 Å of the chosen O, and were followed wherever they relaxed to. A formation energy has the Fermi level at the same method's conduction edge, counts Cl from ½Cl₂ at rest, and has Kumagai and Oba's correction for a charge's images. The edges are from a 2×2×2 mesh through Γ. Electrons that spread over more than a quarter of the atoms are the band's, and give no value. Atoms' charges and spins, lengths and harmonic wavenumbers are r²SCAN's, the last with all but the defect's own atoms held. A free energy adds the ideal gases, those atoms' modes and an O₂'s spin states, less the chosen O's three modes for each O of the film that those atoms include or replace, and no other change in the film's vibrations or edges. To see whether the glass itself had relaxed, each of r²SCAN's forms was undone and relaxed, which can miss a gain. A form one hop away wasn't, and may include one. It's the end of a hop that was recorded, and others may end lower. In, Ga and Zn count as bonded to O, F or N within 2.65, 2.35 and 2.5 Å, and to Cl within 0.35 more. Two anions are bonded within 2.1 Å, or 2.3 with Cl. A metal's count of O leaves out an added O₂. Its bond to O is broken or made if it passes that length by 0.15 Å on both sides. Coordinates are in Å from the middle of the defect's anions, or from the O that has most of a lone hole, as are a form's distances to the chosen site and to other forms. The film's change leaves out any atom that is added or taken out, with its bonds.", "film's_making": "The film is modelled by 8 cubic, periodic and stoichiometric cells of 168 atoms, with no surface and no hydrogen of their own. A learned potential cooled each from a melt, at 10 K/ps from 1,900 to 700 K, at no pressure. r²SCAN relaxed the cells to zero pressure, though a cube keeps a shear stress of about 1 GPa, and aged them: it put a vacancy (neutral, and +2) or a proton at each O, or a hydride beside each metal atom, relaxed, undid that and relaxed again, and kept any form that was over 0.04 eV lower with no O–O or metal–metal bond. A wider search can still find lower ones. A sputtered or ALD film isn't made so, and its structure may differ.", "known_errors": "At 30 sites of ten such defects in three compositions, r²SCAN's search was repeated with up to twice the starts and other random shakes. Of their 55 forms, 51 kept their energy within 0.05 eV. The other four differed by 0.3 to 0.5 eV (20 to 35% of r²SCAN's mean gap), two each way, so a search can miss a lower form. In cells four times as large, relaxed again in r²SCAN at the lower cutoff and with no new search, 55 formation energies moved by 0.13 eV, and 39 levels by 0.12 (root mean squares; both about 9% of that gap). Those of charged added O, of two holes and of two trapped electrons moved by up to 0.5. At the same structures, 16 r²SCAN levels differed in VASP by 0.04 eV, and 47 formation energies by 0.08 (root mean squares; 3 and 6% of that gap).", "lab_check": "No energy or level of this defect in an amorphous film was compared with a measurement, so those and their trends with composition are unchecked. In crystals, the enthalpies of making ZnCl₂, GaCl₃ and InCl₃ from their metals' oxides and Cl₂, with O₂ given off, were compared with measured ones, at 298 K and with r²SCAN's harmonic modes. HSE06's were 0.06 eV off for each Cl (a root mean square; 25% of these small enthalpies), within our bar of 0.2 eV, r²SCAN's 28%, DD-PBE0's 24% and HISS's 9%. HSE06's changes between metals were off by 12% of the measured changes, within our bar of 50%. None has dispersion, which would lower these open crystals, so errors may cancel there. HSE06's gap of amorphous InGaZnO₄ is 21% under measured ones, and DD-PBE0's and HISS's are 8 to 9% over.", "cell": {"atoms": "In28 Ga28 Zn14 O98", "side_Å": 12.98, "film's_density_g/cm³": 5.88}, "site": "cell 8, site 84, an O that was chosen at random, apart from its cell's others", "cell's_gap_eV": {"r²SCAN": 1.27, "HSE06": 2.41, "DD-PBE0": 3.39, "HISS": 3.33, "HSE06, relaxed": 2.46}, "calculated_static_permittivity_in_the_correction": 12.5, "charges": [{"charge": "−1", "starting_structures": "45", "it_is": "a chloride ion", "its_anions": [{"atom": "Cl", "its_metals_(and_how_many_O_each_has)": "Ga at 2.48 Å (4 O), In at 2.61 Å (5 O), In at 2.95 Å (6 O)", "Bader_charge_e": -0.67}], "from_the_chosen_site_Å": 4.07, "film's_change": {"furthest_move": "O by 0.74 Å", "move_over_0.5_Å": "1 O"}, "atoms_within_3.5_Å_xyz": "Cl 0.00 0.00 0.00; Ga 0.15 0.99 2.27; In -2.45 -0.66 -0.62; O 1.00 2.33 1.13; O -0.29 -0.82 2.72; In 0.15 2.85 -0.73; O 1.24 -1.25 -2.38; O -1.67 -0.17 -2.49; Ga 1.02 -1.98 2.07; O 1.70 -2.63 0.42; O 1.30 1.80 -2.33; O -1.89 -2.66 -0.07; O -1.76 2.78 -0.03; O -3.20 -0.22 1.29; Ga 2.22 0.27 -2.63", "its_own_atoms'_wavenumbers_cm⁻¹": [247, 205, 154], "formation_energy_eV": {"r²SCAN": -0.46, "HSE06": -0.33, "DD-PBE0": -0.79, "HISS": -0.87, "HSE06, relaxed": -0.36}, "of_which_the_images'_correction_in_r²SCAN_eV": 0.13, "to_add_for_a_free_energy_eV": {"against": "1 bar of Cl₂", "100 °C": 0.34}}], "note_on_the_runs": "A run of rough relaxations has up to four, with the time of all and the steps of the longest.", "run_times": ["rough r²SCAN relaxations of a search, in our DFT code, 13 runs (168 to 169 atoms): 67 to 1,672 s each on 4 vCPUs (AMD EPYC, Intel Xeon).", "relaxations with a learned potential, and not DFT (169 atoms): 8 s on one shared H100.", "r²SCAN relaxation and single point, in our DFT code, 2 runs (168 to 169 atoms): 204 to 1,012 s each on 8 vCPUs (AMD EPYC, Intel Xeon).", "single points in HSE06, DD-PBE0, HISS, with the search for lower states, in our DFT code (169 atoms): 63 s on one H100.", "HSE06 relaxation and single point, in our DFT code (169 atoms): 28 s on one H100.", "r²SCAN force constants by finite differences, in our DFT code, 2 runs (168 to 169 atoms): 296 to 1,036 s each on 8 vCPUs (AMD EPYC, Intel Xeon).", "the molecule Cl₂ in each method, with its modes, in our DFT code (2 atoms): 482 s on 8 vCPUs (Intel Xeon).", "rough r²SCAN relaxations of a search, in our DFT code (168 atoms): 38 s on 8 vCPUs (AMD EPYC).", "single points in HSE06, DD-PBE0, HISS, with the search for lower states, in our DFT code (168 atoms): 41 s on one H200.", "HSE06 relaxation and single point, in our DFT code (168 atoms): 28 s on one H200.", "single points in r²SCAN, HSE06, DD-PBE0, HISS, with the search for lower states, in our DFT code (168 atoms): 121 s on one H200.", "single points in HSE06, with the search for lower states, in our DFT code (168 atoms): 41 s on one H200."]}